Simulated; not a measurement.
{"film": "amorphous In–Ga–Zn oxide (In:Ga:Zn = 1:4:1)", "defect": "an oxygen vacancy", "series": "Oxygen vacancies in amorphous In–Ga–Zn oxide (In:Ga:Zn = 1:4:1), from site to site", "method": "Plane-wave PAW DFT in our DFT code, at the one k-point (¼, ¼, ¼) and at the film's own fixed lattice. r²SCAN found the structures, with the middle of a smooth cutoff at 330 eV in the searches and then at 540 eV. HSE06, DD-PBE0 and HISS are single points at those structures, at 510 eV. DD-PBE0 has 1/ε∞ = 0.294 of exact exchange, by the film's calculated ε∞, and HISS is a double range-separated hybrid. An even number of electrons was relaxed without spin, and then tested for a lower magnetic state in r²SCAN, but in the hybrids only at saddles with a narrow gap. \"HSE06, relaxed\" is no single point, but has each structure converged again in HSE06. At each charge DFT relaxed starting structures about the site, and for a full shell that stayed there a learned potential proposed more. The lowest form at the site was taken, which needn't be the lowest in the cell. Where hops were searched, it then settled, step by step, into any lower minimum that it reaches with its electrons kept, either over less than 0.2 eV or, if that minimum is no hop away, by a way no higher than its lowest hop. Values are for the settled form unless they say otherwise. A vacancy lies at that O site of the perfect film which is left over when all O are matched to those by the least movement, so it can move while trapped electrons stay on some of the same metals. An ionised one often settles at another site, and its main level then includes that move. Annealing, which wasn't done, would let an ionised one find lower sites and the glass close up further about it, and so raise its levels. A formation energy has the Fermi level at the conduction edge, counts O from ½O₂ and H from ½H₂ at rest, and has Kumagai and Oba's correction for a charge's images. A level (q/q′) is the Fermi level at which those charges tie. Levels are counted from the same method's conduction edge in the perfect cell, with its atoms at rest, so a negative one is in the gap and a positive one in the band. That edge is at Γ, from a 2×2×2 mesh. Electrons that spread over more than a quarter of the atoms are the band's, and give no value. Atoms' shares and charges, lengths and harmonic wavenumbers are r²SCAN's. A free energy adds the ideal gas and three modes for each atom that comes or goes, and no other change in the film's vibrations or edges. To see whether the glass itself had relaxed, each full shell's form was undone, with any missing O put back in the best of up to 25 holes. A form one hop away wasn't, and may include such a gain. It's the end of one of the lowest few hops, and others may end lower. In, Ga and Zn count as bonded to O within 2.65, 2.35 and 2.5 Å, and to H within 2.45, 2.2 and 2.25. A bond to O is broken or made if it passes that by 0.15 Å on both sides. Coordinates are in Å from the O, the vacant site, the H or the middle of two H.", "film's_making": "The film is modelled by 8 cubic, periodic and stoichiometric cells of 174 atoms, with no surface and no hydrogen of their own. A learned potential cooled each from a melt, at 10 K/ps from 1,900 to 700 K, at no pressure. r²SCAN relaxed the cells to zero pressure, though a cube keeps a shear stress of about 1 GPa, and aged them: it put a vacancy (neutral, and +2) or a proton at each O, or a hydride beside each metal atom, relaxed, undid that and relaxed again, and kept any form that was over 0.04 eV lower with no O–O or metal–metal bond. A wider search can still find lower ones. A sputtered or ALD film isn't made so, and its structure may differ.", "known_errors": "At 34 sites r²SCAN's search was repeated with twice the effort and another seed. Of their 60 forms, 49 kept their energy within 0.05 eV. Seven came out lower, by up to 0.4 eV (about 30% of r²SCAN's gap), and four higher, by up to 0.75. Forms in five compositions were relaxed again in cells eight times as large, in r²SCAN at the lower cutoff and with no new search. Some bare vacancies then gave their electrons to the band, and fell by 0.4 to 1.5 eV (30% of r²SCAN's gap or more), so the small cell can hold forms that a film wouldn't. They were all three neutral ones whose filled level lay within 0.3 eV of the conduction edge, three of 13 from there to 0.7, and seven of nine at +1 within 0.6, but none of 13 deeper forms. With electrons kept at the defect, 39 levels moved by 0.05 eV (root mean square; 4% of that gap), and 81 formation energies by 0.06, but 20 others, in which more than five atoms move over 0.5 Å, by 0.18 (15%). At the same structures, 16 r²SCAN levels differed in VASP by 0.04 eV, and 40 formation energies by 0.07 (root mean squares; 3 and 5% of the gap). From each method's conduction edge, 29 levels lay on average 0.57 eV higher in r²SCAN than in the RPA with G₀W₀'s edge, and 0.40 higher in HSE06 (19 and 14% of G₀W₀'s gap). DD-PBE0's and HISS's differed from the RPA's by 2 and 5% of it (root mean squares), though their gaps are 17% wider. Where the ionised vacancy barely stays at its site, how far it settles depends on the search. ", "lab_check": "We found no measured thermodynamic level or formation energy of this defect in an amorphous film, so those and their trends with composition are unchecked. In crystalline ZnO, each method makes the vacancy deep, with no stable +1 charge, as is observed. Its filled level's depth there was 32% (1.0 eV) less than its absorption peak's energy in HSE06, which misses our bar of 0.8 eV, and 9 to 11% less in DD-PBE0 and HISS. With no bar set, 53 neutral vacancies' filled levels in amorphous InGaZnO₄ were compared with the mean optical depths of states in two sorts of transistor, which were put down to vacancies only by comparison with DFT. On average HSE06's were 17 and 31% too shallow, DD-PBE0's 36 and 13% too deep, and HISS's within 15%. HSE06's gap of amorphous InGaZnO₄ is 21% under measured ones, and DD-PBE0's and HISS's are 8 to 9% over.", "cell": {"atoms": "In12 Ga48 Zn12 O102", "side_Å": 12.82, "film's_density_g/cm³": 5.53}, "site": "cell 2, site 131 (InGa), an O that was chosen at random, apart from its cell's others", "that_O_in_the_perfect_film": {"its_metals_(and_how_many_O_each_has)": "Ga at 1.80 Å (4 O), In at 2.03 Å (5 O)", "Bader_charge_e": -1.29, "electron's_potential_energy_over_the_mean_at_O_eV": 0.83, "atoms_within_3.5_Å_xyz": "O 0.00 0.00 0.00; Ga -0.73 1.52 0.62; In -1.03 -1.72 0.35; Ga 1.26 -1.02 -1.84; O 0.19 -2.38 -1.26; O 1.27 0.69 -2.44; O 0.10 2.86 -0.31; O -0.22 1.62 2.42; Zn 1.58 2.20 -1.30; O -2.05 -0.45 -2.27; O -2.08 -0.82 2.15; O -2.57 1.83 0.89; O 3.05 -1.08 -1.27"}, "cell's_gap_eV": {"r²SCAN": 1.83, "HSE06": 2.99, "DD-PBE0": 4.13, "HISS": 3.94, "HSE06, relaxed": 3.02}, "calculated_static_permittivity_in_the_correction": 11.9, "charges": [{"charge": "+2", "starting_structures": "27, of which 2 went to another place or bonding", "has_settled_at_another_O_site": {"its_metals_(and_how_many_O_each_has)": "Ga at 1.87 Å (4 O), Ga at 1.96 Å (5 O), Ga at 2.03 Å (6 O)", "Bader_charge_e": -1.32, "electron's_potential_energy_over_the_mean_at_O_eV": 0.59}, "from_the_chosen_site_Å": 3.1, "film's_change": {"furthest_move": "O by 1.93 Å", "move_over_0.5_Å": "6 O and 4 Ga", "bonds_broken": "6 Ga–O and 1 Zn–O", "bonds_made": "1 In–O, 7 Ga–O and 1 Zn–O"}, "atoms_within_3.5_Å_xyz": "Ga 0.49 1.73 -0.29; O 1.05 0.76 1.42; O -0.86 1.04 -1.42; O 1.59 0.32 -1.30; Ga 0.07 -0.58 -2.04; Ga -1.76 -1.35 0.53; O -1.33 -1.68 -1.23; O -0.69 -2.10 1.78; In 0.98 -1.13 2.41; O 2.29 -1.65 0.82; O -2.67 0.14 1.32; O -0.35 2.86 0.94; Ga 3.24 -0.37 -0.19; O 1.00 -2.20 -2.28; Ga 0.84 2.24 2.53", "formation_energy_eV": {"r²SCAN": 2.96, "HSE06": 3.19, "DD-PBE0": 4.2, "HISS": 4.26, "HSE06, relaxed": 3.25}, "of_which_the_images'_correction_in_r²SCAN_eV": 0.39, "formation_energy_at_the_chosen_site,_before_it_settles_eV": {"r²SCAN": 3.55, "HSE06": 3.7, "DD-PBE0": 4.68, "HISS": 4.61, "HSE06, relaxed": 3.77}}, {"charge": "+1", "starting_structures": "3, of which 1 gave electrons to the conduction band", "trapped_electrons": {"of_the_highest_filled_level": "Ga with 3 O has 26% (and gains 0.41 e), In with 4 O has 17% (and gains 0.28 e)", "closest_of_those_metals": "Ga–In at 3.11 Å, against 3.26 in the perfect film"}, "film's_change": {"furthest_move": "O by 0.31 Å"}, "trapped_electrons'_Kohn–Sham_level_eV": {"r²SCAN": -1.62, "HSE06": -2.31, "DD-PBE0": -3.36, "HISS": -3.02, "HSE06, relaxed": -2.25}, "formation_energy_eV": {"r²SCAN": 4.02, "HSE06": 4.13, "DD-PBE0": 4.69, "HISS": 4.91, "HSE06, relaxed": 4.17}, "of_which_the_images'_correction_in_r²SCAN_eV": 0.14}, {"charge": "0", "starting_structures": "28, of which 5 gave electrons to the conduction band", "trapped_electrons": {"of_the_highest_filled_level": "Ga with 3 O has 22% (and gains 0.63 e), In with 4 O has 18% (and gains 0.52 e)", "closest_of_those_metals": "Ga–In at 2.67 Å, against 3.26 in the perfect film"}, "film's_change": {"furthest_move": "In by 0.40 Å", "bonds_made": "1 Zn–O"}, "atoms_within_3.5_Å_xyz": "Ga -0.83 1.29 0.60; In -1.00 -1.34 0.20; O 0.28 -2.26 -1.28; O 1.08 0.64 -2.34; O 0.08 2.69 -0.25; Ga 1.41 -1.11 -2.12; O -0.23 1.54 2.40; Zn 1.59 2.17 -1.27; O -2.01 -0.43 -2.23; O -2.16 -0.83 2.26; O -0.01 -2.88 1.67; O -2.64 1.86 0.92", "trapped_electrons'_Kohn–Sham_level_eV": {"r²SCAN": -1.46, "HSE06": -2.18, "DD-PBE0": -3.2, "HISS": -2.82, "HSE06, relaxed": -2.22}, "formation_energy_eV": {"r²SCAN": 2.9, "HSE06": 2.68, "DD-PBE0": 2.75, "HISS": 3.03, "HSE06, relaxed": 2.68}}], "level_(+2/0)_from_the_conduction_edge_eV": {"r²SCAN": -0.03, "HSE06": -0.26, "DD-PBE0": -0.73, "HISS": -0.62, "HSE06, relaxed": -0.29}, "stable_charge_at_the_conduction_edge,_before_any_hop": {"r²SCAN": "0", "HSE06": "0", "DD-PBE0": "0", "HISS": "0", "HSE06, relaxed": "0"}, "those_methods_agree_on_it": true, "levels_with_every_charge_at_the_chosen_site_eV": {"(+2/0)": {"r²SCAN": -0.33, "HSE06": -0.51, "DD-PBE0": -0.96, "HISS": -0.79, "HSE06, relaxed": -0.54}, "(+2/+1)": {"r²SCAN": 0.47, "HSE06": 0.43, "DD-PBE0": 0.02, "HISS": 0.29, "HSE06, relaxed": 0.4}, "(+1/0)": {"r²SCAN": -1.12, "HSE06": -1.45, "DD-PBE0": -1.95, "HISS": -1.88, "HSE06, relaxed": -1.48}}, "correlation_energy_U_there,_the_second_electron's_level_less_the_first's_eV": {"r²SCAN": -1.59, "HSE06": -1.88, "DD-PBE0": -1.96, "HISS": -2.17, "HSE06, relaxed": -1.89}, "notes": ["At charge +2, the film doesn't go back once the defect is undone, but in r²SCAN stays 0.78 eV over where it began."], "note_on_the_runs": "A run of rough relaxations has up to four, with the time of all and the steps of the longest.", "run_times": ["rough r²SCAN relaxations of a search, in our DFT code, 24 runs (173 to 174 atoms): 46 to 472 s each on 8 vCPUs (AMD EPYC, Intel Xeon).", "relaxations with a learned potential, and not DFT, 2 runs (173 atoms): 3 to 5 s each on one shared H100.", "rough r²SCAN relaxations of a search, in our DFT code, 17 runs (173 to 174 atoms): 115 to 1,341 s each on 4 vCPUs (AMD EPYC, Intel Xeon).", "r²SCAN relaxation and single point, in our DFT code, 6 runs (173 to 174 atoms): 140 to 618 s each on 8 vCPUs (AMD EPYC, Intel Xeon).", "single points in HSE06, DD-PBE0, HISS, with the search for lower states, in our DFT code (173 atoms): 637 s on 16 vCPUs (AMD EPYC).", "HSE06 relaxation and single point, in our DFT code, 2 runs (173 atoms): 346 to 1,875 s each on 16 vCPUs (AMD EPYC, Intel Xeon).", "single points in HSE06, DD-PBE0, HISS, with the search for lower states, in our DFT code, 4 runs (173 to 174 atoms): 41 to 140 s each on one H100.", "HSE06 relaxation and single point, in our DFT code, 3 runs (173 to 174 atoms): 23 to 63 s each on one H100.", "the molecule O₂ in each method, in our DFT code (2 atoms): 68 s on one H200.", "r²SCAN force constants by finite differences, in our DFT code (174 atoms): 199 s on 8 vCPUs (AMD EPYC).", "single points in r²SCAN, HSE06, DD-PBE0, HISS, with the search for lower states, in our DFT code (174 atoms): 160 s on one H100.", "single points in HSE06, with the search for lower states, in our DFT code (174 atoms): 41 s on one H100."]}